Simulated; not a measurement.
{"formula": "TiS2", "space_group": "P-3m1", "property": "relaxed structure and ground state", "method": {"name": "B3LYP", "program": "dft", "in_general": "The crystal is relaxed with density functional theory in a plane-wave PAW code, using B3LYP, a hybrid functional that was fitted to molecules, with a fifth of exact exchange, with spin. DFT starts from a learned potential's guess (PET-MAD or PET-OMat) where that lies near the starting structure, and from the starting structure too where the guess goes far. A few collinear magnetic orders are tried wherever a moment survives, and the relaxation keeps the starting symmetry unless such an order lowers it. All this is at 0 K, for perfectly ordered crystals, without zero-point energy, spin–orbit coupling, a Hubbard U or long-range dispersion forces. Here r²SCAN relaxes each crystal first and searches its magnetic orders. B3LYP then relaxes it again on a coarser k-mesh, and its energy is corrected to the usual mesh by the change that r²SCAN shows between the two. In HSE06, where we tested it, that leaves an error of about 2 meV per atom in an insulator, and up to 20 in a metal. Where both functionals give a crystal no moments and a gap of over 0.15 eV, and r²SCAN shows that the coarser mesh displaces its structure, that is corrected in the same way."}, "caution": "Some of these results are doubtful; see the notes after them.", "structure": {"cell": {"a": 3.473, "c": 10.315}, "sites": [["Ti", "1a", 0, 0, 0], ["S", "2d", "1/3", "2/3", 0.1349]], "relaxed_in": "B3LYP", "starting_structure": "a measured one from the Crystallography Open Database", "before_relaxation": {"space_group": "P-3m1", "cell": {"a": 3.412, "c": 5.695}, "sites": [["Ti", "1a", 0, 0, 0], ["S", "2d", "1/3", "2/3", 0.25]]}}, "values": {"volume_Å3_per_atom": 35.92, "density_g_per_cm3": 1.73, "band_gap_eV": 1.33, "least_direct_gap_eV": 1.51, "magnetic_order": "none"}, "measured": ["The calculation began from the structure of COD 1537865 (Ehrlich, Zeitschrift für anorganische und allgemeine Chemie 260, 1, 1949)."], "notes_on_the_results": {"notes": ["Relaxed TiS₂: space group P-3m1, 3 atoms in the primitive cell, 35.92 Å³ per atom, 1.73 g/cm³", "Neighbours: Ti has 6 S at 2.44 Å [TiS₆ octahedron]. S has 3 Ti at 2.44 Å. The shortest Ti–Ti distance is 3.47 Å.", "The strongest bonds, judged by their lengths, form layers, and the shortest contact between those is S–S at 7.80 Å.", "Formation energy: −1.501 eV per atom, from hcp Ti (space group P6_3/mmc) and orthorhombic S₈ (space group Fddd).", "Magnetism: no moments. No lower state with moments came from a search in r²SCAN, or from a start with high spins in B3LYP.", "r²SCAN had relaxed the crystal to 20.20 Å³ per atom.", "Band gap (B3LYP): 1.33 eV, indirect, from A to L. The least direct gap is 1.51 eV, at A. On this structure r²SCAN's gap is 0.48 eV, from Γ to L, and its least direct gap is 0.70 eV."], "on_the_method": {"caveats": ["Its layers, chains or molecules are all but unbound in this functional, so its volume probably depends on where the relaxation stopped."]}}, "run_times": {"this_calculation": ["r²SCAN single point, 8 runs: from 3 s (3 atoms, 196 k-points, spin-polarised) to 5 s (6 atoms, 144 k-points, spin-polarised, light settings) on 4 vCPUs (AMD EPYC), summing to 29 s.", "r²SCAN relaxation, 2 runs (3 atoms): 5 s (375 k-points, 7 steps) and 5 s (847 k-points, 3 steps) on 4 vCPUs (AMD EPYC).", "B3LYP single point, 3 runs (3 atoms): from 4 s (196 k-points) to 7 s (144 k-points) on 16 vCPUs, summing to 17 s.", "B3LYP single point, 2 runs (3 atoms, 196 k-points): 6 s and 27 s (spin-polarised) on 16 vCPUs.", "PBEsol+U single point (3 atoms, 75 k-points, spin-polarised): 2 s on 4 vCPUs (AMD EPYC).", "B3LYP relaxation, 2 runs (3 atoms): 38 s (144 k-points, 8 steps) and 56 s (196 k-points, 25 steps) on 16 vCPUs.", "r²SCAN single point with band energies, 3 runs (3 atoms, 225 k-points): from 3 s (bands at 11 k-points) to 6 s (bands at 139 k-points) on 4 vCPUs (AMD EPYC), summing to 13 s.", "B3LYP single point with band energies (3 atoms, 144 k-points, bands at 3 k-points): 10 s on 16 vCPUs (Intel Xeon).", "Together these used 45 vCPU-minutes."]}}